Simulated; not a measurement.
{"formula": "Ca2Mg5P3N2", "space_group": "I4/mmm", "property": "optical response and colour of a metal", "method": {"name": "r²SCAN", "program": "dft", "known_error": "In our tests on 21 metals, its reflectance near 633 nm missed the measured one by 4 percentage points in the median, but by 19 to 28 in copper, TiN and AuAl₂, and in an earlier test by 38 in VN."}, "notes": ["The spectrum is that of independent particles, without local fields or spin–orbit coupling. The free electrons' damping isn't calculated, but taken as 0.1 eV. The transitions between bands are smeared by 0.1 eV, and their lifetimes, which would smooth peaks and dips, are left out.", "A reflectance is a flat surface's at normal incidence, and the colour is that of its mirror reflection in daylight. They and ε are means over polarisations. The film is free-standing and has that mean ε, and the sunlight is AM1.5G. The sphere is far smaller than the wavelength, and a value for a range is a mean over photon energy. The dip is the lowest clear local minimum from 390 to 750 nm, and its place is only rough.", "The lowest plasmon is taken as the first energy at which ε₁ rises through zero with an ε₂ under 2, or under 5 if that zero is sharp. The strongest peak of energy loss can lie far higher. Over 8 eV ε₁ often grazes zero, so the plasmon can be many eV wide, and another zero could have counted. Its energy hasn't been tested against measurement."], "structure": {"cell": {"a": 4.161, "c": 23.164}, "sites": [["Ca", "4e", 0, 0, 0.1961], ["Mg", "2a", 0, 0, 0], ["Mg", "8g", 0, 0.5, 0.0922], ["P", "2b", 0, 0, 0.5], ["P", "4e", 0, 0, 0.3251], ["N", "4e", 0, 0, 0.089]], "relaxed_in": "r²SCAN", "starting_structure": "a calculated one from the Alexandria database"}, "values": {"unscreened_plasma_energy_of_free_electrons_eV": 2.11, "least_unscreened_plasma_energy_over_polarisations_eV": 1.46, "polarisation_of_plasmon_and_onset": "across c", "lowest_plasmon_eV": 14.79, "interband_onset_eV": null, "reflectance_percent": {"450 nm": 24, "550 nm": 18, "633 nm": 13, "650 nm": 12}, "permittivity_at_633_nm": {"ε1": 4.5, "ε2": 0.6}, "dip_in_reflectance": {"wavelength_nm": 750, "reflectance_percent": 9}, "interband_ε2": {"0.5 eV": 18, "0.75 eV": 9.5, "1 eV": 6.3, "1.25 eV": 3.6, "1.5 eV": 2.3, "2 eV": 0.51, "3 eV": 2.4, "5 eV": 8.7}, "colour_CIELAB": {"L*": 49, "a*": -2, "b*": -11, "C*": 12}, "sunlight_absorbed_by_an_opaque_piece_percent": 74, "daylight_through_a_10_nm_film_percent": 86, "width_of_hyperbolic_range_eV": 0.0, "absorption_of_a_small_sphere_in_water_um2_per_um3": {"400 to 700 nm": 2.5, "700 to 1350 nm": 14}, "mean_interband_ε2_from_800_to_2500_nm": 6.9}, "ground_state": {"method": "r²SCAN", "program": "dft", "energy_above_hull_meV_per_atom": 98, "magnetic_order": "none"}, "notes_on_the_results": {"notes": ["The free electrons' plasma energy is 2.11 eV (2.4 across c and 1.5 along c). The plasmon is given for light polarised across c, where the crystal conducts best. That polarisation's ε₁ first rises through zero at 1.29 eV, but with an ε₂ of 2.4 that is too damped to count as a plasmon. With such a loss a zero counts only if its width is under a fifth of its energy, and this one's width is 0.36 eV. The lowest zero that is sharp, or has little loss, is the plasmon at 14.79 eV.", "Up to 8 eV, the mean ε₂ of the transitions between bands has a local peak of 11 at 5.8 eV. For light polarised across c, the ε₂ of the transitions between bands is already over 1 at 0.3 eV, the lowest energy that is looked at, so no onset is given. But it falls under 1 higher up. Counting only energies below 5 eV, it stays there longest from 1.72 eV, and that stretch ends at 2.37 eV. A clear window, in which it stays under 1 just above the plasmon, is looked for only where the plasmon lies under 5 eV.", "Between 0.5 and 5 eV, a small sphere of it in water absorbs with its most prominent peak at 1.17 eV, where its cross-section for each volume is 27 μm² per μm³ and ε is −2.4 + 3.1i for the polarisation that absorbs most. The sphere's plasmon needs ε₁ near −3.5 and a small ε₂.", "From 0.74 eV to 1.29 eV, ε₁ is negative for one polarisation and positive for another, and that is the widest of several such stretches. But to count as hyperbolic it has to be larger in size than ε₂ in both, and no such range is 0.05 eV wide. Within that stretch it comes nearest at 1.19 eV, where ε is −2.0 + 2.8i across c and 2.7 + 6.6i along c."]}, "run_times": {"this_property": ["r²SCAN single point with independent-particle optics (12 atoms, 288 k-points, 118 bands, k·p interpolation between the k-points): 61 s on 4 vCPUs (AMD EPYC)."]}}